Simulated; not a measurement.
{"step": "Hf(CH3O)(MeCp)(CH3)* → Hf(CH3O)(MeCp)* + CH3*", "abbreviations": {"MeCp": "methylcyclopentadienyl, C6H7"}, "face": "HfSi(210)", "about": "Part of a network of reactions for the thermal atomic layer deposition of HfSi on itself. The slab was cut from the crystal at rev-vdW-DF2's lattice (a = 6.878, b = 3.778, c = 5.234 Å), and is 6.0 Å thick, with its lowest 42% of atoms held and Si outermost. In rev-vdW-DF2 it had the lowest surface energy of 39 endings of 9 low-index faces that aren't polar, each in its smallest cell, at chemical potentials midway between those of the film's equilibria with its two neighbouring solids. In rev-vdW-DF2's tests of this slab with Cl, CO and an adatom, a finer k-mesh than the energies' moved an energy of adsorption by up to 0.004 eV (0.2%), a wider cell (where the site was the same) by 0.009 eV (0.5%), and more held layers by 0.07 eV (4.1%), where the percentages are of those energies' mean size.", "method": "Plane-wave PAW DFT in our DFT code. rev-vdW-DF2 made the structures and vibrations, from starts that learned potentials proposed, and r²SCAN+rVV10, optB88-vdW and RPBE are single points on those structures. optB88-vdW is close kin to rev-vdW-DF2, so their agreement shows little, and RPBE has no dispersion, so it binds large fragments too weakly. A star marks what is adsorbed. Each fragment is alone in its cell on a clean face, where a film that grows is crowded and rough. Energies are electronic, with no zero-point energy unless they say so. The slab is Hf48Si48, with its lowest 40 atoms held, in a cell of 2.14 nm² by 25 Å, with a dipole correction. Its k-mesh is 2×2 shifted for structures and 2×2 shifted for energies, which are extrapolated from a Gaussian smearing of 0.2 eV. Each energy had a search for lower electronic states. rev-vdW-DF2's also tested for a magnet, and the other methods have spin only where it found one. Wavenumbers are with the slab held still, so by the reduced mass the stretch of a bond to one of its atoms is too low, by up to about half where that atom is much the lighter. Reactants and products are each at their lowest found, and apart, from runs that aren't among those timed here. Atoms count as bonded within 1.22 times the sum of their covalent radii plus 0.1 Å, and hollows of different stacking aren't told apart.", "search": "The learned potential PET-MAD began 18 scans and 40 guesses with the bonds half made, and refined the lowest, which it also tried at 24 other places. Another learned potential climbed from 32 copies of the lowest tops. DFT tried 2 of the lowest paths, and a lower one may exist. Moves between sites and conformers are taken to be faster than the step. One calculator jumped between all these structures, which is the likely cause of any warning on its trajectory's energy.", "known_errors": ["Against 15 barriers of small molecules on Ru, Rh, Ir and NiAl, derived from measurements (three are those of functionals that match molecular beams, one of them RPBE), the mean absolute error was 0.41 eV (46% of the mean size) in rev-vdW-DF2, 0.50 (55%) in r²SCAN+rVV10, 0.35 (39%) in optB88-vdW and 0.16 (18%) in RPBE. On average rev-vdW-DF2 put the 7 from the gas 0.56 eV (77%) too low, the 5 splittings on the surface 0.29 eV (31%) too low and the 3 recombinations 0.28 eV (22%) too high. In rev-vdW-DF2, 29 differences between them of over 0.2 eV (0.87 on average) were 58% off, and 86% had the right sign. So rev-vdW-DF2 missed our pass mark (0.2 eV and 25%, with differences under 50% off and 85% right in sign). RPBE met it. Trends between faces are barely tested. No measured case had a halogen, a precursor or a large ligand, or was on Mo or a silicide.", "In all 26 whole reactions that were checked against tabulated enthalpies (of metal halides, carbonyls and RuO₄), all four methods put the way from the gaseous precursor to the film too far uphill, by a mean 1.6 to 1.9 eV a molecule (47% to 57% of the mean size). Their spread doesn't show this error, and how it's shared among the steps is unknown.", "A random 162 steps were searched again on PET-MAD alone, about three times as hard and from another seed. In rev-vdW-DF2 its top was over 0.1 eV lower (about 14% of a typical barrier) in 24, and that much higher in 11. Only 10 of the lower ones were converged saddles that lead to the products, and those were at most 0.5 eV lower.", "As a test of the program alone, VASP made r²SCAN+rVV10 single points on the same structures for 1099 steps of smaller fragments without spin. Its barriers differed from our DFT code's by a mean 0.004 eV (0.6% of their mean size), and by at most 0.03."], "outcome": "The top is a saddle that was converged on DFT's forces, with a negative curvature along its mode. DFT relaxations from its two sides gave the structures before and after it. Those could stop at 0.05 eV/Å, so either may be a shelf and no true minimum.", "top_above_the_reactants_eV": {"rev-vdW-DF2": 0.9, "r²SCAN+rVV10": 1.02, "optB88-vdW": 0.94, "RPBE": 0.98, "range": "0.12 eV, 12% of their mean size (0.12 eV without RPBE)"}, "reaction_energy_eV": {"rev-vdW-DF2": 0.54, "r²SCAN+rVV10": 0.62, "optB88-vdW": 0.64, "RPBE": 0.54, "range": "0.10 eV, 17% of their mean size (0.10 eV without RPBE)", "signs": "agree"}, "rates": {"about": "By transition-state theory, at kT/h over the highest in free energy of the top and the two sides, with no tunnelling, diffusion or count of equivalent paths. Where two fragments meet, a constant is per site, and is to be multiplied by both coverages. The adsorbate's atoms vibrate harmonically on a rigid slab, with imaginary modes and those under 50 cm⁻¹ raised to that, which understates the entropy of what is loosely bound.", "°C": [200, 300, 400], "forward": {"rev-vdW-DF2_zero_point_change_to_the_top_eV": -0.05, "rev-vdW-DF2_prefactor_over_the_top_at_300_°C_per_s": "4.2e+12", "log10_rate_constant_per_s": {"rev-vdW-DF2": [3.5, 5.1, 6.3], "r²SCAN+rVV10": [2.2, 4.1, 5.4], "optB88-vdW": [3.1, 4.8, 6.0], "RPBE": [2.6, 4.4, 5.7], "range": [1.3, 1.0, 0.9], "range_without_RPBE": [1.3, 1.0, 0.9]}}, "backward": {"rev-vdW-DF2_zero_point_change_to_the_top_eV": -0.05, "rev-vdW-DF2_prefactor_over_the_top_at_300_°C_per_s": "3.2e+12", "log10_rate_constant_per_s": {"rev-vdW-DF2": [9.1, 9.7, 10.2], "r²SCAN+rVV10": [8.7, 9.4, 9.9], "optB88-vdW": [9.8, 10.3, 10.7], "RPBE": [8.3, 9.1, 9.6], "range": [1.5, 1.2, 1.1], "range_without_RPBE": [1.1, 0.9, 0.8]}}}, "in_rev-vdW-DF2": {"apart": {"Hf(CH3O)(MeCp)(CH3)*": "Hf to 3 Hf and 2 Si; H to 1 Hf; O to 1 Hf", "Hf(CH3O)(MeCp)*": "Hf to 4 Hf and 2 Si; O to 1 Hf", "CH3*": "C to 2 Hf and 1 Si; H to 1 Hf (×2)"}, "along_the_path": {"before": {"eV_against_the_top_on_the_structures_mesh": -0.89, "parting_Hf1–C2_Å": 2.27, "bonded": "Hf to 3 Hf and 2 Si; H to 1 Hf; O to 1 Hf"}, "top": {"eV_against_the_top_on_the_structures_mesh": 0.0, "parting_Hf1–C2_Å": 3.27, "bonded": "Hf to 4 Hf and 2 Si; C to 2 Hf; O to 1 Hf"}, "after": {"eV_against_the_top_on_the_structures_mesh": -0.25, "parting_Hf1–C2_Å": 4.04, "bonded": "Hf to 3 Hf and 2 Si; C to 2 Hf; O to 1 Hf"}}, "at_the_top": {"bonds_to_the_slab_Å": {"Hf1–Si(s)": [2.61, 2.73], "Hf1–Hf(s)": [3.28, 3.29, 3.62, 3.7], "C2–Hf(s)": [2.41, 2.86], "O23–Hf(s)": [2.17]}, "own_bonds_Å": {"Hf1–C10": 2.53, "C6–C10": 1.5, "Hf1–C11": 2.47, "C10–C11": 1.43, "Hf1–C13": 2.47, "C11–C13": 1.44, "Hf1–C15": 2.48, "C13–C15": 1.41, "Hf1–C17": 2.49, "C10–C17": 1.42, "C15–C17": 1.43, "Hf1–O23": 2.1, "C19–O23": 1.43}, "bader_charge_e": -0.25, "bader_charges_e": {"Hf1": 1.66, "C2": -0.43, "C6": 0.04, "C10": -0.11, "C11": -0.25, "C13": -0.16, "C15": -0.14, "C17": -0.18, "C19": 0.48, "O23": -1.22}, "work_function_eV": {"clean": 4.4, "with_it": 3.75}, "d_band_centre_of_the_bonded_atoms_when_clean_eV": 1.41, "largest_move_of_a_slab_atom_Å": 0.32, "wavenumbers_cm-1": "90i 42 52 57 76 93 101 123 144 150 175 185 191 196 269 289 304 326 329 340 344 389 518 570 591 597 622 778 791 831 864 891 929 961 975 1006 1013 1025 1060 1128 1151 1186 1205 1217 1268 1326 1347 1360 1374 1385 1417 1421 1433 1435 1443 1458 2582 2682 2891 2908 2918 2928 2979 2984 2988 3008 3118 3133 3146", "structure_Å": "Hf1 0.00 0.00 1.60; C2 -1.64 -2.82 1.44; H3 -1.41 -3.81 1.87; H4 -2.70 -2.62 1.76; H5 -1.10 -2.07 2.09; C6 -3.16 0.82 3.20; H7 -3.65 1.28 2.32; H8 -3.43 -0.25 3.20; H9 -3.59 1.28 4.10; C10 -1.68 1.03 3.18; C11 -0.98 2.08 2.50; H12 -1.47 2.92 1.97; C13 0.39 2.05 2.92; H14 1.16 2.75 2.60; C15 0.54 0.97 3.82; H16 1.47 0.68 4.30; C17 -0.72 0.32 3.96; H18 -0.94 -0.53 4.60; C19 2.48 -1.66 2.93; H20 1.85 -1.72 3.83; H21 3.32 -0.97 3.12; H22 2.88 -2.66 2.71; O23 1.71 -1.20 1.82; Si(s) 0.17 -0.09 -1.01; Hf(s) 2.03 1.89 -0.85; Hf(s) -0.69 -2.65 -0.77; Hf(s) 2.37 -1.35 -0.24; Hf(s) -1.21 2.30 -0.40; Si(s) -2.17 -0.20 -0.05; Hf(s) -3.81 -2.32 -0.35"}}, "notes": ["Whatever has over nine atoms other than H is in a wider cell than the rest. Each energy is taken against its own cell's clean slab."], "run_times": ["a search for a fragment's poses with the learned potential PET-MAD (119 atoms): 1,293 s on 16 vCPUs (Intel Xeon).", "a search for a step's saddles with the learned potential PET-MAD (119 atoms): 924 s on 16 vCPUs (AMD EPYC).", "rev-vdW-DF2 search for a saddle and its ends in our DFT code, with the learned potential PET-MAD choosing the steps (119 atoms): 7,634 s on 16 vCPUs (Intel Xeon).", "rev-vdW-DF2 relaxation of a slab in our DFT code (96 atoms): 89 s on 16 vCPUs (AMD EPYC).", "rev-vdW-DF2 single point on a slab in our DFT code, with a search for lower electronic states, 3 runs (96 to 119 atoms): 130 to 534 s each on 16 vCPUs (AMD EPYC, Intel Xeon).", "r²SCAN+rVV10 single point on a slab in our DFT code, with a search for lower electronic states, 2 runs (96 to 119 atoms): 327 to 678 s each on 16 vCPUs (Intel Xeon).", "optB88-vdW single point on a slab in our DFT code, with a search for lower electronic states, 2 runs (96 to 119 atoms): 138 to 142 s each on 16 vCPUs (AMD EPYC, Intel Xeon).", "RPBE single point on a slab in our DFT code, with a search for lower electronic states, 2 runs (96 to 119 atoms): 66 to 81 s each on 16 vCPUs (AMD EPYC).", "searches for saddles and their ends with a learned potential, and not DFT (119 atoms): 11 s on one shared H100.", "rev-vdW-DF2 force constants of an adsorbate by finite differences in our DFT code, 4 runs (119 atoms): 1,837 to 5,096 s each on 16 vCPUs (AMD EPYC, Intel Xeon)."]}